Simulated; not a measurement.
{"fragment": "NiCl", "formula": "NiCl", "covered_by": "Si*, 18 in the cell, or 15.6 a nm²", "face": "NiSi₂(111)", "about": "Part of a network of reactions for the thermal atomic layer deposition of NiSi2 on itself. The slab was cut from the crystal at rev-vdW-DF2's lattice (a = 5.437 Å), and is 10.9 Å thick, with its lowest 50% of atoms held and Si outermost. In rev-vdW-DF2 it had the lowest surface energy of 18 endings of 9 low-index faces that aren't polar, each in its smallest cell, at chemical potentials midway between those of the film's equilibria with its two neighbouring solids. In rev-vdW-DF2's tests of this slab with Cl, CO and an adatom, a finer k-mesh than the energies' moved an energy of adsorption by up to 0.02 eV (2.5%), a wider cell (where the site was the same) by 0.009 eV (1.1%), and more held layers by 0.01 eV (1.2%), where the percentages are of those energies' mean size.", "method": "Plane-wave PAW DFT in our DFT code. rev-vdW-DF2 made the structures and vibrations, from starts that learned potentials proposed, and r²SCAN+rVV10, optB88-vdW and RPBE are single points on those structures. optB88-vdW is close kin to rev-vdW-DF2, so their agreement shows little. RPBE has no dispersion, so it binds large fragments too weakly, to the slab and to each other. A star marks what is adsorbed. Energies are electronic, with no zero-point energy unless they say so. PET-MAD ran with D3 dispersion. The slab is Ni36Si72, with its lowest 54 atoms held, in a cell of 1.15 nm² by 30 Å, with a dipole correction. Its k-mesh is 2×2 shifted for structures and 3×3 shifted for energies, which are extrapolated from a Gaussian smearing of 0.2 eV. Each energy had a search for lower electronic states. rev-vdW-DF2's also tested for a magnet, and the other methods have spin only where it found one. In a bond or a structure the slab's atoms are marked (s) and the layer's (l), and z is from the slab's highest atom under the layer alone. Atoms count as bonded within 1.22 times the sum of their covalent radii plus 0.1 Å, and hollows of different stacking aren't told apart. Wavenumbers are with the slab held still, so by the reduced mass the stretch of a bond to one of its atoms is too low, by up to about half where that atom is much the lighter. The layer is held still too, so the stretch of a heavy atom's bond to one of its light atoms can be several times too low. The layer serves as the surface. Its atoms stay near their places in the lowest arrangement found in which all touch the slab, and none of the slab's moves by over about 1.8 Å. Each energy is taken against that layer alone. Whatever the equation names is added to the whole layer. Whether such a layer would form, or last at a process's temperature, isn't tested here.", "the_layer_alone_in_rev-vdW-DF2": {"copies_by_their_bonds": {"Si to 1 Ni and 3 Si": 9, "Si to 1 Si": 9}, "contacts_of_bonding_length_between_copies": {"Si–Si": 27}}, "known_errors": ["Against 9 binding energies of H, O and small molecules on Ru, Rh and Ir, derived from measurements, the mean absolute error was 0.33 eV (29% of the mean size) in rev-vdW-DF2, 0.49 (43%) in r²SCAN+rVV10, 0.33 (29%) in optB88-vdW and 0.29 (25%) in RPBE. In rev-vdW-DF2, all of them were too strong. RPBE's error is mostly that of NH₃ and two alkanes, which it binds too weakly or not at all. In rev-vdW-DF2, 7 differences between them of over 0.2 eV (0.61 on average) were 25% off, and 100% had the right sign. So rev-vdW-DF2 missed our pass mark (0.2 eV and 25%, with differences under 50% off and 85% right in sign). Trends between faces are barely tested. No measured case had a halogen, a precursor or a large ligand, or was on Mo or a compound.", "In all 26 whole reactions that were checked against tabulated enthalpies (of metal halides, carbonyls and RuO₄), all four methods put the way from the gaseous precursor to the film too far uphill, by a mean 1.6 to 1.9 eV a molecule (47% to 57% of the mean size). Their spread doesn't show this error, and how it's shared among the steps is unknown.", "That check is of clean faces. Among spectators only two values were checked, water's binding among O on Ru and CO's barrier to burning among O on Rh (with 0.44 of a layer, against the measured 0.5), and the mean absolute error was 0.18 eV (20% of the mean size) in rev-vdW-DF2, 0.33 (37%) in r²SCAN+rVV10, 0.18 (21%) in optB88-vdW and 0.27 (30%) in RPBE. These are too few for a pass.", "A lower arrangement may exist. A fragment that is no step's reactant has seldom had such a start.", "Of 161 random states and tops on covered faces, a search twice as long from another seed found one lower by over 0.1 eV for 29 (18%), by 1.12 eV at most, and only a higher one for 25. It found one for 1 of the 2 that had none.", "In 14 random cases with no spin in the narrower cells, VASP's r²SCAN+rVV10 gave the saddles' heights over their two ends within 0.008 eV of this program's on average (1.0% of their mean size), and 0.04 eV at worst."], "search": "The learned potential PET-MAD relaxed 40 starts, and then 16 changes to the lowest. Another learned potential relaxed the lowest again, with more starts. DFT relaxed 6 of the proposed structures.", "reaction": "Ni(solid) + HCl(g) → NiCl* + 0.5 H2(g)", "its_energy_eV": {"covered": {"rev-vdW-DF2": -0.97, "r²SCAN+rVV10": -1.0, "optB88-vdW": -0.99, "RPBE": -0.78, "range": "0.22 eV, 24% of their mean size (0.03 eV without RPBE)", "signs": "agree"}, "clean": {"rev-vdW-DF2": -1.35, "r²SCAN+rVV10": -1.41, "optB88-vdW": -1.36, "RPBE": -1.15}}, "rise_from_the_clean_face_eV": {"rev-vdW-DF2": 0.38, "r²SCAN+rVV10": 0.41, "optB88-vdW": 0.37, "RPBE": 0.37, "range": "0.04 eV, 10% of their mean size (0.04 eV without RPBE)", "signs": "agree"}, "in_rev-vdW-DF2": {"bonded": "Ni to 4 Si; Cl to 1 Si", "bonded_on_the_clean_face": "Ni to 3 Ni and 4 Si; Cl to 1 Si", "bonds_to_the_slab_Å": {"Ni1–Si(l)": [2.11, 2.28, 2.29, 2.34], "Cl2–Si(l)": [2.3]}, "own_bonds_Å": {"Ni1–Cl2": 2.31}, "bader_charge_e": -0.95, "bader_charges_e": {"Ni1": -0.34, "Cl2": -0.61}, "work_function_eV": {"the_layer_alone": 4.77, "with_it": 4.83}, "structure_Å": "Ni1 0.00 0.00 3.40; Cl2 -1.62 -0.91 4.78; Si(l) -1.88 -1.08 2.50; Si(l) 0.01 -0.03 1.28; Si(l) 0.03 2.15 2.64; Si(l) 1.89 -1.06 2.67"}, "doubts": ["Some of these results are doubtful; see the notes after them."], "notes_on_the_results": {"doubts": ["In rev-vdW-DF2 1 of 6 starts of NiCl* didn't stay as they were. The lowest of those became Ni* + Cl*, 0.12 eV below the given state, which may be short-lived."]}, "run_times": ["a search for a fragment's layers with the learned potential PET-MAD (129 atoms): 3,088 s on 16 vCPUs (AMD EPYC).", "anneals by molecular dynamics, and relaxations with a learned potential, and not DFT (126 atoms): 99 s on one shared H100.", "relaxations with a learned potential, and not DFT, 2 runs (126 to 128 atoms): 1 to 3 s each on one shared H100.", "rev-vdW-DF2 relaxation of a slab in our DFT code, 8 runs (126 to 128 atoms): 89 to 621 s each on 16 vCPUs (AMD EPYC, Intel Xeon).", "rev-vdW-DF2 single point on a slab in our DFT code, with a search for lower electronic states, 5 runs (126 to 128 atoms): 62 to 1,163 s each on 16 vCPUs (AMD EPYC, Intel Xeon).", "a search for a fragment's poses with the learned potential PET-MAD (128 atoms): 233 s on 16 vCPUs (AMD EPYC).", "r²SCAN+rVV10 single point on a slab in our DFT code, with a search for lower electronic states, 2 runs (126 to 128 atoms): 235 to 443 s each on 16 vCPUs (AMD EPYC, Intel Xeon).", "optB88-vdW single point on a slab in our DFT code, with a search for lower electronic states, 2 runs (126 to 128 atoms): 112 to 143 s each on 16 vCPUs (Intel Xeon).", "RPBE single point on a slab in our DFT code, with a search for lower electronic states, 2 runs (126 to 128 atoms): 53 to 80 s each on 16 vCPUs (AMD EPYC, Intel Xeon).", "rev-vdW-DF2 force constants of an adsorbate by finite differences in our DFT code (128 atoms): 279 s on 16 vCPUs (AMD EPYC)."]}